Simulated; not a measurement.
{"film": "amorphous In–Ga oxide (In:Ga = 1:1)", "defect": "an added O₂ molecule", "series": "O₂ molecules in amorphous In–Ga oxide (In:Ga = 1:1), from site to site", "method": "Plane-wave PAW DFT in our DFT code, at the one k-point (¼, ¼, ¼) and at the film's own fixed lattice. r²SCAN found the structures, with the middle of a smooth cutoff at 330 eV in the searches and then at 540 eV. HSE06, DD-PBE0 and HISS are single points at those structures, at 510 eV. DD-PBE0 has 1/ε∞ = 0.275 of exact exchange, by the film's calculated ε∞, and HISS is a double range-separated hybrid. An even number of electrons was relaxed without spin, and then tested for a lower magnetic state in r²SCAN, but not in the hybrids. \"HSE06, relaxed\" is no single point, but has each structure converged again in HSE06. At each charge DFT relaxed starting structures about the site. Where a first round of those gave a form of the wanted sort, with an even number of electrons, a learned potential proposed more. The lowest form of that sort was taken, which needn't be the lowest in the cell. Where hops were searched, it then settled, step by step, into any lower minimum that it reaches with its charge kept, either over less than 0.2 eV or, if that minimum is no hop away, by a way no higher than its lowest hop. The film wasn't annealed about it. The two added O stay bonded: as a molecule at 0, a superoxide at −1 and a peroxide at −2. Unlike other even forms, the molecule was relaxed with spin, as a triplet, and has to keep at least 1.4 of its spin of 2 on its own atoms. Two separate added O may lie lower, and so may the charge −4, as two oxide ions. The first starts lay within about 3.5 Å of the chosen O, and were followed wherever they relaxed to. No dispersion correction was added, which would lower a molecule's energy in the film. Its turning and rattling are treated as harmonic vibrations, which is crude in a wide void. A formation energy has the Fermi level at the same method's conduction edge, counts O from ½O₂ at rest, and has Kumagai and Oba's correction for a charge's images. A level (q/q′) is the Fermi level at which those charges' lowest forms tie. Unless they say otherwise, levels are counted from the same method's conduction edge in the perfect cell, with its atoms at rest, so a positive one is in the band. The valence edge is that cell's highest filled level, and a level under it means that the holes would rather be in the band. Two charges' forms may lie at different places, and what is calculated from both then includes the energy of that move. The edges are from a 2×2×2 mesh through Γ. Electrons that spread over more than a quarter of the atoms are the band's, and give no value. Atoms' charges and spins, lengths and harmonic wavenumbers are r²SCAN's, the last with all but the defect's own atoms held. A free energy adds the ideal gases, those atoms' modes and an O₂'s spin states, less the chosen O's three modes for each O of the film that those atoms include or replace, and no other change in the film's vibrations or edges. To see whether the glass itself had relaxed, each of r²SCAN's forms was undone and relaxed, which can miss a gain. A form one hop away wasn't, and may include one. It's the end of a hop that was recorded, and others may end lower. In, Ga and Zn count as bonded to O, F or N within 2.65, 2.35 and 2.5 Å, and to Cl within 0.35 more. Two anions are bonded within 2.1 Å, or 2.3 with Cl. A metal's count of O leaves out an added O₂. Its bond to O is broken or made if it passes that length by 0.15 Å on both sides. Coordinates are in Å from the middle of the defect's anions, or from the O that has most of a lone hole, as are a form's distances to the chosen site and to other forms. The film's change leaves out any atom that is added or taken out, with its bonds.", "film's_making": "The film is modelled by 8 cubic, periodic and stoichiometric cells of 180 atoms, with no surface and no hydrogen of their own. A learned potential cooled each from a melt, at 10 K/ps from 1,900 to 700 K, at no pressure. r²SCAN relaxed the cells to zero pressure, though a cube keeps a shear stress of about 1 GPa, and aged them: it put a vacancy (neutral, and +2) or a proton at each O, or a hydride beside each metal atom, relaxed, undid that and relaxed again, and kept any form that was over 0.04 eV lower with no O–O or metal–metal bond. A wider search can still find lower ones. A sputtered or ALD film isn't made so, and its structure may differ.", "known_errors": "At 30 sites of ten such defects in three compositions, r²SCAN's search was repeated with up to twice the starts and other random shakes. Of their 55 forms, 51 kept their energy within 0.05 eV. The other four differed by 0.3 to 0.5 eV (20 to 35% of r²SCAN's mean gap), two each way, so a search can miss a lower form. In cells four times as large, relaxed again in r²SCAN at the lower cutoff and with no new search, 55 formation energies moved by 0.13 eV, and 39 levels by 0.12 (root mean squares; both about 9% of that gap). Those of charged added O, of two holes and of two trapped electrons moved by up to 0.5. At the same structures, 16 r²SCAN levels differed in VASP by 0.04 eV, and 47 formation energies by 0.08 (root mean squares; 3 and 6% of that gap). From each method's conduction edge, 27 two-electron levels of added O, and of N, F or Cl in an O's place, lay on average 0.60 eV higher in r²SCAN than in the RPA with G₀W₀'s edge, and 0.42 higher in HSE06 (20 and 14% of G₀W₀'s gap). DD-PBE0's and HISS's differed from the RPA's by 2 and 4% of it (root mean squares).", "lab_check": "No energy or level of this defect in an amorphous film was compared with a measurement, so those and their trends with composition are unchecked. We found no sound measured energy of a peroxide of In, Ga or Zn. In crystals, the enthalpies of making Li₂O₂, SrO₂ and BaO₂ from their metals' oxides and O₂ were compared with measured ones, at 298 K and with r²SCAN's harmonic modes. HSE06's were too high by 0.29 eV for each added O (a root mean square; 49% of their size), which misses our bar of 0.2 eV, DD-PBE0's by 49%, HISS's by 41% and r²SCAN's by 27%. HSE06's changes between metals were off by 17% of the measured changes, within our bar of 50%. HSE06's gap of amorphous InGaZnO₄ is 21% under measured ones, and DD-PBE0's and HISS's are 8 to 9% over.", "cell": {"atoms": "In36 Ga36 O108", "side_Å": 13.26, "film's_density_g/cm³": 6.02}, "site": "cell 7, site 88, an O that was chosen beside its cell's widest void", "cell's_gap_eV": {"r²SCAN": 1.74, "HSE06": 2.77, "DD-PBE0": 3.71, "HISS": 3.72, "HSE06, relaxed": 2.83}, "calculated_static_permittivity_in_the_correction": 12.9, "charges": [{"charge": "0", "starting_structures": "28, of which 5 shared their charge with a band, or had another spin on the molecule", "it_is": "a triplet O₂ molecule", "bonds": ["O–O at 1.217 Å"], "its_anions": [{"atom": "O", "its_metals_(and_how_many_O_each_has)": "none", "Bader_charge_e": -0.02, "spin": 0.94}, {"atom": "O", "its_metals_(and_how_many_O_each_has)": "In at 2.59 Å (5 O)", "Bader_charge_e": -0.13, "spin": 0.84}], "from_the_chosen_site_Å": 2.83, "film's_change": {"furthest_move": "O by 1.85 Å", "move_over_0.5_Å": "5 O and 2 Ga", "bonds_broken": "1 In–O and 2 Ga–O", "bonds_made": "1 In–O and 4 Ga–O"}, "its_own_atoms'_wavenumbers_cm⁻¹": [1478, 243, 197, 143, 115, 88], "formation_energy_eV": {"r²SCAN": 0.4, "HSE06": 0.91, "DD-PBE0": 0.89, "HISS": 0.88, "HSE06, relaxed": 0.83}, "to_add_for_a_free_energy_eV": {"against": "0.2 bar of O₂", "100 °C": 0.62}}, {"charge": "−1", "starting_structures": "15, of which 1 shared their charge with a band, or had another spin on the molecule", "it_is": "a superoxide ion", "bonds": ["O–O at 1.323 Å"], "its_anions": [{"atom": "O", "its_metals_(and_how_many_O_each_has)": "In at 2.31 Å (5 O)", "Bader_charge_e": -0.33, "spin": 0.53}, {"atom": "O", "its_metals_(and_how_many_O_each_has)": "In at 2.32 Å (5 O), In at 2.57 Å (5 O)", "Bader_charge_e": -0.43, "spin": 0.42}], "from_the_chosen_site_Å": 2.66, "film's_change": {"furthest_move": "O by 1.86 Å", "move_over_0.5_Å": "5 O, 2 Ga and 1 In", "bonds_broken": "1 In–O and 2 Ga–O", "bonds_made": "1 In–O and 6 Ga–O"}, "atoms_within_3.5_Å_xyz": "O -0.05 0.61 -0.25; O 0.05 -0.61 0.25; In -0.43 2.38 1.18; In 0.01 -0.84 2.56; In -0.67 -1.88 -1.87; O -2.22 -0.58 -1.49; O 0.32 1.20 2.67; O 1.22 -1.02 -2.55; O -2.44 1.54 0.90; Ga -2.81 1.00 -0.79; O 1.94 2.33 0.76; O 3.22 -0.32 -0.21; O 0.12 -3.35 -0.74", "its_own_atoms'_wavenumbers_cm⁻¹": [1174, 386, 277, 224, 170, 159], "highest_filled_Kohn–Sham_level,_where_it's_over_the_valence_edge_and_lies_at_the_defect,_from_the_conduction_edge_eV": {"r²SCAN": -0.89, "HSE06": -2.03, "DD-PBE0": -2.99, "HISS": -3.09, "HSE06, relaxed": -1.9}, "formation_energy_eV": {"r²SCAN": -0.39, "HSE06": -0.1, "DD-PBE0": -0.52, "HISS": -0.55, "HSE06, relaxed": -0.15}, "of_which_the_images'_correction_in_r²SCAN_eV": 0.07, "to_add_for_a_free_energy_eV": {"against": "0.2 bar of O₂"}}, {"charge": "−2", "starting_structures": "40", "it_is": "a peroxide ion", "bonds": ["O–O at 1.490 Å"], "its_anions": [{"atom": "O", "its_metals_(and_how_many_O_each_has)": "Ga at 1.89 Å (3 O)", "Bader_charge_e": -0.72}, {"atom": "O", "its_metals_(and_how_many_O_each_has)": "In at 2.17 Å (4 O), In at 2.23 Å (5 O)", "Bader_charge_e": -0.71}], "from_the_chosen_site_Å": 1.27, "film's_change": {"furthest_move": "O by 1.62 Å", "move_over_0.5_Å": "2 O and 1 In", "bonds_broken": "1 In–O and 1 Ga–O", "bonds_made": "1 In–O and 1 Ga–O"}, "atoms_within_3.5_Å_xyz": "O -0.74 -0.04 -0.05; O 0.74 0.04 0.05; Ga -1.15 1.77 -0.42; In 1.01 -1.19 -1.79; In 1.57 -0.28 2.03; O -0.23 0.17 -2.77; O -0.54 2.48 1.16; O -0.46 -0.11 2.94; O -0.71 -2.70 1.15; Ga -1.61 -2.64 -0.39; O 1.86 -2.57 -0.53; O -0.77 -2.41 -2.06; In -2.26 -0.27 -2.36; O -2.79 1.43 -1.20", "its_own_atoms'_wavenumbers_cm⁻¹": [874, 490, 464, 311, 289, 170], "highest_filled_Kohn–Sham_level,_where_it's_over_the_valence_edge_and_lies_at_the_defect,_from_the_conduction_edge_eV": {"r²SCAN": -1.1, "HSE06": -2.19, "DD-PBE0": -3.14, "HISS": -3.19, "HSE06, relaxed": -2.1}, "formation_energy_eV": {"r²SCAN": -0.44, "HSE06": -0.3, "DD-PBE0": -1.11, "HISS": -1.17, "HSE06, relaxed": -0.39}, "of_which_the_images'_correction_in_r²SCAN_eV": 0.38, "to_add_for_a_free_energy_eV": {"against": "0.2 bar of O₂", "100 °C": 0.76}}], "between_the_charges'_forms_in_r²SCAN_Å": {"0 and −1": 0.3, "0 and −2": 2.1, "−1 and −2": 1.9}, "levels_from_the_conduction_edge_eV": {"(0/−2)": {"r²SCAN": -0.42, "HSE06": -0.6, "DD-PBE0": -1.0, "HISS": -1.03, "HSE06, relaxed": -0.61}, "(0/−1)": {"r²SCAN": -0.79, "HSE06": -1.01, "DD-PBE0": -1.41, "HISS": -1.43, "HSE06, relaxed": -0.98}, "(−1/−2)": {"r²SCAN": -0.05, "HSE06": -0.2, "DD-PBE0": -0.59, "HISS": -0.62, "HSE06, relaxed": -0.23}}, "correlation_energy_U,_the_second_electron's_level_less_the_first's_eV": {"r²SCAN": 0.74, "HSE06": 0.8, "DD-PBE0": 0.81, "HISS": 0.82, "HSE06, relaxed": 0.75}, "stablest_of_these_charges_at_the_conduction_edge,_before_any_hop": {"r²SCAN": "−2", "HSE06": "−2", "DD-PBE0": "−2", "HISS": "−2", "HSE06, relaxed": "−2"}, "those_methods_agree_on_it": true, "notes": ["At charge 0, this is the form into which it settled while its hops were searched, 0.40 eV under the first search's lowest in r²SCAN.", "At charge 0, the film doesn't go back once the defect is undone, but in r²SCAN stays 0.20 eV over where it began.", "At charge −1, the film doesn't go back once the defect is undone, but in r²SCAN stays 0.21 eV over where it began."], "note_on_the_runs": "A run of rough relaxations has up to four, with the time of all and the steps of the longest.", "run_times": ["rough r²SCAN relaxations of a search, in our DFT code, 8 runs (180 to 182 atoms): 55 to 2,934 s each on 8 vCPUs (AMD EPYC, Intel Xeon).", "rough r²SCAN relaxations of a search, in our DFT code, 35 runs (180 to 182 atoms): 77 to 2,024 s each on 4 vCPUs (AMD EPYC, AMD EPYC 9755, Intel Xeon).", "relaxations with a learned potential, and not DFT, 2 runs (182 atoms): 8 to 9 s each on one shared H100.", "r²SCAN relaxation and single point, in our DFT code, 2 runs (182 atoms): 903 to 1,487 s each on 16 vCPUs (AMD EPYC 9755, Intel Xeon).", "single points in HSE06, DD-PBE0, HISS, with the search for lower states, in our DFT code, 5 runs (182 atoms): 53 to 307 s each on one H100.", "HSE06 relaxation and single point, in our DFT code, 5 runs (182 atoms): 23 to 115 s each on one H100.", "r²SCAN force constants by finite differences, in our DFT code, 6 runs (180 to 182 atoms): 347 to 2,083 s each on 8 vCPUs (AMD EPYC, AMD EPYC 9755, Intel Xeon).", "r²SCAN relaxation and single point, in our DFT code, 5 runs (180 to 182 atoms): 280 to 524 s each on 8 vCPUs (AMD EPYC, AMD EPYC 9755).", "the molecule O₂ in each method, in our DFT code (2 atoms): 256 s on 8 vCPUs (AMD EPYC).", "r²SCAN relaxation and single point, in our DFT code (180 atoms): 15 s on one H200.", "single points in HSE06, DD-PBE0, HISS, with the search for lower states, in our DFT code (180 atoms): 53 s on one H200.", "HSE06 relaxation and single point, in our DFT code (180 atoms): 26 s on one H200.", "single points in r²SCAN, HSE06, DD-PBE0, HISS, with the search for lower states, in our DFT code (180 atoms): 165 s on one H100.", "single points in HSE06, with the search for lower states, in our DFT code (180 atoms): 39 s on one H200."]}